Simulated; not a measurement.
{"formula": "KCuF5", "space_group": "Immm", "property": "orbital make-up of the electronic states", "method": {"name": "r²SCAN, with Löwdin's projections of the states", "program": "our DFT code", "known_error": "In our tests on 61 crystals, our DFT code and VASP agreed within 0.05 eV on a centre and 1 point on a share nine times in ten, but another choice of orbitals often changes a share by 10 to 60% of itself, and typically moves a centre by 0.1 eV, or by 0.3 for an early metal's d and 0.7 for a metal's p."}, "notes": ["Our DFT code projects the states on free atoms' orbitals, made orthogonal by Löwdin's method, and our own script averages over energy, so counts and shares are approximate.", "A shell's centre is the mean energy of the middle 80% of its filled states, over all its element's atoms, and its marks are the means around their 10% and 90% points. Its count includes its share of the bonds, so a formally empty shell has one too.", "What a shell has below the lowest energy that is counted, as in the 2s bands of N, O and F, is left out, so its count can be short.", "Energies are from the valence-band top, and states are counted down to −12 eV, or −17 for K 3p. A shell may have gaps between its marks, so its centre is a mean and needn't be a level. Weight in a distant band can pull a mark far out, and the centre too.", "The shares of the highest filled and the lowest empty state are means over any states that are degenerate with them. Those within 0.3 eV can differ, since a flatter band nearby can outweigh that state.", "The rest of the states lies in shells that aren't named, such as most elements' outer s, or in no orbital, as between the atoms. Most metals' empty p shells aren't projected on, so their neighbours' counts and shares take in part of that weight.", "The remaining notes are on the crystal's structure and ground state.", "r²SCAN can choose the wrong magnetic order, or give one to a crystal that really has none."], "caution": "The crystal's structure or ground state is in some doubt; see the notes after the results.", "values": {"filled_shells": {"K 3p": {"electrons_per_atom": 6.0, "centre_eV": -9.26, "lower_mark_eV": -9.3, "upper_mark_eV": -9.2}, "Cu 3d": {"electrons_per_atom": 8.6, "centre_eV": -3.97, "lower_mark_eV": -5.4, "upper_mark_eV": -1.0}, "F 2p": {"electrons_per_atom": 5.5, "centre_eV": -1.78, "lower_mark_eV": -4.6, "upper_mark_eV": -0.4}}, "shares_within_0.3_eV_of_the_valence_band_top_percent": {"F 2p": 78, "Cu 3d": 20, "the rest": 2}, "shares_within_0.3_eV_of_the_conduction_band_bottom_percent": {"F 2p": 51, "Cu 3d": 46, "the rest": 3}, "shares_of_the_highest_filled_state_percent": {"F 2p": 69, "Cu 3d": 28, "the rest": 2}, "shares_of_the_lowest_empty_state_percent": {"Cu 3d": 49, "F 2p": 48, "the rest": 3}}, "structure": {"cell": {"a": 3.899, "b": 5.87, "c": 8.517}, "sites": [["K", "2a", 0, 0, 0], ["Cu", "2c", 0.5, 0.5, 0], ["F", "2d", 0.5, 0, 0.5], ["F", "8l", 0, 0.2156, 0.3567]], "relaxed_in": "r²SCAN", "starting_structure": "a calculated one from the Alexandria database"}, "ground_state": {"method": "r²SCAN", "program": "our DFT code", "energy_above_hull_meV_per_atom": 20, "magnetic_order": "antiferromagnetic"}, "notes_on_the_results": {"notes": ["The highest energy at which K 3p holds most of the states is −9.16 eV, and the next band begins 3.35 eV above that.", "The remaining notes are on the crystal's structure and ground state.", "Without a U, the gap in r²SCAN of a compound with moments on an open d shell can be several times too narrow."]}, "run_times": {"this_property": ["Our DFT code, r²SCAN single point with density of states (14 atoms, 180 k-points, 1,089-point k-mesh for the density of states, spin-polarised): 80 s on 16 vCPUs (Intel Xeon)."]}}